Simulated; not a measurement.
{"formula": "Lu2WO6", "space_group": "P2_12_12_1", "property": "point defect", "of": {"defect": "W vacancy"}, "method": {"name": "r²SCAN supercell at one k-point, searched from several starting structures in PBEsol, relaxed in VASP, given its energies by single points in our DFT code, corrected for its size, and set against HSE06's band edges", "program": "VASP 6.6.1 for the supercells' structures, with our DFT code for their energies, our DFT code for the band edges and the permittivity, and pydefect 0.10.1 for the correction", "known_error": "This sort of defect wasn't checked systematically, but donors' levels deeper than 0.1 eV were 0.4 eV from measured ones on average, and anion vacancies' 0.6 eV; formation energies were 0.5 eV off for Schottky and Frenkel pairs, nearly all in halides, and a like calculation of neutral oxygen vacancies was 0.8 eV off. All those tests but the oxygen vacancies' had VASP's energies for the supercells, and not our DFT code's. The cells weren't relaxed again in our DFT code, which would usually change the energies only slightly."}, "notes": ["Charges from +4 to −6 were calculated, in a supercell of 72 atoms whose images lie 10.3 Å apart. There, at one mean-value k-point, away from Γ, VASP relaxed 113 defect structures with PBEsol, and then, with r²SCAN, the best at each charge that the defect held. A relaxation stops, often at its first step in the second functional, once it is predicted to gain under 4 meV more in the first or 8 meV in the second, and that gain is counted. One that runs out of steps may have up to 50 meV left. The size correction (after Kumagai and Oba) uses a static permittivity of 17.1 to 19.3 by axis.", "The remaining notes are on the crystal's structure and ground state.", "In a wide-gap oxide of Ti, V, Nb, Ta, Mo or W, the gap in r²SCAN is typically 0 to 15% below the measured edge of absorption, by our tests.", "With spin–orbit coupling a gap in r²SCAN is usually too narrow, so it needn't be nearer the real one than the gap without."], "caution": "Some of these results are doubtful; see the notes after them.", "values": {"host_band_gap_eV": 4.97, "stable_charges": null, "transition_levels": [{"charges": "+2/+1", "above_valence_band_eV": null, "below_conduction_band_eV": null}, {"charges": "+1/-1", "above_valence_band_eV": 1.88, "below_conduction_band_eV": 3.09}, {"charges": "-1/-2", "above_valence_band_eV": null, "below_conduction_band_eV": null}, {"charges": "-2/-3", "above_valence_band_eV": null, "below_conduction_band_eV": null}, {"charges": "-3/-4", "above_valence_band_eV": 2.78, "below_conduction_band_eV": 2.19}, {"charges": "-4/-6", "above_valence_band_eV": null, "below_conduction_band_eV": null}], "formation_energy_with_fermi_level_at_valence_band_top_eV": {"+2": null, "+1": 5.74, "0": 8.49, "-1": 9.5, "-2": null, "-3": 14.11, "-4": 16.89, "-5": 20.74, "-6": null}, "formation_energy_with_fermi_level_in_mid_gap_eV": null, "growth_for_these_energies": {"favours_the_defect": "most", "chemical_potentials_from_elements_at_0_K_eV": {"W": -6.52}, "in_equilibrium_with": ["O₂ gas at 1000 K and 1 bar", "solid Lu₆WO₁₂ from the Materials Project"]}, "opposite_growth": {"chemical_potentials_from_elements_at_0_K_eV": {"W": 0.0}, "in_equilibrium_with": ["elemental W"], "adds_to_formation_energy_eV": 6.52}, "unpaired_electrons": {"+2": 0, "+1": 1, "-1": 1, "-2": 0, "-3": 1, "-4": 0, "-6": 0}}, "structure": {"cell": {"a": 5.135, "b": 8.94, "c": 9.753}, "sites": [["Lu", "4a", 0.0147, 0.1038, 0.4674], ["Lu", "4a", 0.04, 0.2194, 0.8736], ["W", "4a", 0.0376, 0.4948, 0.3448], ["O", "4a", 0.09, 0.8421, 0.032], ["O", "4a", 0.1778, 0.6381, 0.8182], ["O", "4a", 0.1776, 0.9543, 0.302], ["O", "4a", 0.1975, 0.6412, 0.2345], ["O", "4a", 0.2345, 0.1155, 0.0699], ["O", "4a", 0.2468, 0.5896, 0.4955]], "relaxed_in": "r²SCAN", "starting_structure": "a calculated one from the Alexandria database"}, "ground_state": {"method": "r²SCAN", "program": "our DFT code", "energy_above_hull_meV_per_atom": 25, "magnetic_order": "none"}, "notes_on_the_results": {"notes": ["Aligned by the mean electrostatic potential, HSE06's valence-band top lies 0.78 eV below r²SCAN's, and its conduction-band bottom 0.45 eV above r²SCAN's, whose gap is 3.73 eV with the supercell's settings. These values leave out spin–orbit coupling, which narrows the ground state's gap by 0.15 eV. Unless it is said below, a deep level stays put while those edges move, so its depth changes by that edge's shift.", "The formation energies and levels are from single points in our DFT code with r²SCAN, at the same k-point, on the structures that VASP relaxed: the perfect cell's and the defect's at charges of +4, +3, +2, +1, 0, −1, −2, −3, −4, −5 and −6. The elements' energies are our DFT code's too, as the chemical potentials are. The structures, the spins, the orbitals that decide which states count and the relaxation that follows a capture are VASP's. So are r²SCAN's own gap and band edges above.", "The level (+1/−1) takes more than one electron at once (negative U), and there the charge 0 lies 0.86 eV higher.", "At a charge of −6, one Lu atom nearby moves 1.1 Å towards the site, and then has 6 O at 2.13 to 2.44 Å, while 2 other Lu atoms move 0.9 to 1.0 Å towards the site. At a charge of −4, one Lu atom nearby moves 1.1 Å towards the site, and then has 5 O at 2.08 to 2.44 Å, while 2 other Lu atoms move 0.6 to 0.7 Å towards the site, and two O have formed a bond of 1.50 Å. At a charge of −3, with one unpaired electron and 78% of the atoms' spin on two O, one Lu atom nearby moves 1.1 Å towards the site, and then has 5 O at 2.10 to 2.47 Å, while one other Lu atom moves 0.6 Å towards the site, and two O have formed a bond of 1.39 Å. At a charge of −1, with one unpaired electron and 82% of the atoms' spin on two O, one O atom nearby moves 1.0 Å, and then has 1 O at 1.47 Å, while 3 other O atoms move 0.6 to 0.8 Å, and 4 atoms have between them formed 2 O–O bonds of 1.37 to 1.47 Å. At a charge of +1, with one unpaired electron and 76% of the atoms' spin on three O, one O atom nearby moves 2.6 Å, into the empty site, and then has 1 O at 1.39 Å, while one other O atom moves 2.1 Å, and 5 atoms have between them formed 3 O–O bonds of 1.39 to 1.44 Å.", "At a charge of +2 it or the atoms near it can rearrange, but the best such structure that was found misses being stable by 0.30 eV where it comes nearest: one O atom nearby moves 1.2 Å away from the site, and then has 1 O at 1.49 Å, while 3 other O atoms move 0.7 to 1.0 Å, and 6 atoms have between them formed 3 O–O bonds of 1.36 to 1.49 Å.", "The following capture's numbers are only for information, and aren't settled, since the energy of one of its two charges isn't. At a charge of −2 the defect can capture a hole from the valence-band top, which frees 2.57 eV. The atoms then move, by 4.8 amu^½ Å in mass-weighted distance, and give 0.94 eV to phonons, so the emission peaks at 1.63 eV. Of that relaxation, 0.32 eV is the correction for the cell's size, mostly for the ions' polarisation beyond it. The motion and its forces are only those within the cell. By the forces that set off that motion, the phonons' mean energy is 52 meV, and so the Huang–Rhys factor is 18. That makes the band 0.52 eV wide at half its height in the cold, and 0.59 eV at 300 K. The two states' parabolas cross 0.71 eV up, which is the classical barrier to capture without light. Any error in HSE06's gap passes into these energies. This capture is at the level (−1/−2), 2.57 eV above the valence-band top and 2.39 eV below the conduction-band bottom. That isn't among the levels above, since the state at a charge of −2 misses being stable by 0.27 eV where it comes nearest. In that state, one O atom nearby moves 1.0 Å, and then has 1 O at 1.47 Å, while 3 other O atoms move 0.6 to 0.8 Å, and 4 atoms have between them formed 2 O–O bonds of 1.47 to 1.51 Å.", "At a charge of −4 at least one starting structure didn't settle, or rearranged the whole cell, and is left out. At a charge of −4 or above, the vacancy's holes can bond the anions around it in many ways. So further starting structures brought those anions together, or moved one towards the empty site. The most promising new structures, if any, were also relaxed in r²SCAN, and count where it finds them clearly lower. A still lower one isn't ruled out. At a charge of −6 the correction for the cell's size is 4.4 eV. It takes the charge as a point, and hasn't been tested here at so high a charge, so what rests on that state is less sure than usual.", "At a charge of +3, but for the move of the valence-band top to HSE06's, holes are bound hardly more deeply than in the perfect crystal, if at all, and may lie on the host. So that charge isn't counted. The closed shell at a charge of +2 came out unstable beside a stable open one, from whose structure it wasn't started. So a lower form or spin of it may have been missed, and its energy and levels aren't settled. The closed shell at a charge of −2 came out unstable beside a stable open one, from whose structure it wasn't started. So a lower form or spin of it may have been missed, and its energy and levels aren't settled. That charge may be the lowest in mid-gap, so the energy there isn't settled. With the Fermi level at the conduction-band bottom, Lu on W's site and a distant vacancy of Lu together cost 1.9 eV less by VASP, so there this vacancy may turn into such a pair. Whether a charge more positive than +2 is stable isn't known, since that turns on an energy that this method can't give.", "These numbers aren't settled, and are only for information. The charges that came out stable are +4, +3, +1, −1, −3, −4 and −6. With the Fermi level at the valence-band top, the formation energy came out at 2.19 eV at a charge of +4, 2.78 eV at +3, 4.57 eV at +2 and 12.07 eV at −2. Counted from the valence-band top, the runs put the level (+4/+3) at 0.59 eV, the level (+3/+1) at 1.48 eV and the level (−1/−3) at 2.31 eV.", "O₂ is taken as no richer than at 1000 K and 1 bar, and all else is at 0 K. With the Fermi level near enough to the conduction-band bottom its energy is below zero, so it would form until it had pushed the Fermi level back.", "The size correction reaches 4.4 eV, so the energy at a charge of −4, −5 and −6 is less sure. Only the nearest neighbours are listed, so longer bonds may be left out. In such a compound of W, HSE06's gap may be too wide as well as too narrow, and the levels' depths err with it. The edges' error also passes into the formation energies of charged states, and of those with a shallow or localised carrier.", "Separate calculations, on this crystal or similar ones, suggest that, at a charge of −5, the vacancy may have a lower structure than this search found, in which an atom of another element has left its own site for the empty one. So the values that this is estimated to change most aren't given, and others may be off by some tenths of an eV. The other values and notes are for the structures that were found, which may persist behind a barrier that wasn't calculated.", "At one or more charges, the potentials at the distant atoms, on which the correction for the supercell's size is aligned, disagree among themselves. So that correction is unusually uncertain there, and the values that it's likeliest to spoil aren't given.", "The remaining notes are on the crystal's structure and ground state.", "The crystal lies 25 meV per atom above another structure of this formula, a measured one (COD 7712111) in space group P2/c.", "The ground state's band edges weren't searched for again with spin–orbit coupling, so its gap with that may be too wide."]}, "run_times": {"this_property": ["Our DFT code, r²SCAN single point (36 atoms, 24 k-points): 34 s on 4 vCPUs (AMD EPYC).", "Our DFT code, HSE06 single point with band energies (36 atoms, 18 k-points, bands at 3 k-points): 5.7 min on 16 vCPUs (AMD EPYC).", "Our DFT code, r²SCAN single point with band energies (36 atoms, 54 k-points, bands at 4 k-points): 16 s on 16 vCPUs (AMD EPYC).", "Our DFT code, r²SCAN DFPT Γ-point phonons, permittivity and Born charges with their ground state (36 atoms, 24 k-points, further k-points of its own for the field's response): 3.0 min on 16 vCPUs (AMD EPYC).", "pydefect, finite-size charge corrections, 120 runs: 2 to 4 s each on 4 vCPUs, summing to 4.3 min.", "Our DFT code, r²SCAN single point, 12 runs (1 k-point): from 16 s (72 atoms) to 4.6 min (71 atoms, spin-polarised, charged cell) on 4 vCPUs (Intel Xeon), summing to 26 min.", "Its runs, timed or not, include those on the perfect crystal, and any on an element, but not those behind its hull of competing phases."]}}